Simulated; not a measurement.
{"formula": "Ni2Pt8Ge", "space_group": "C2/m", "property": "electric field gradients and quadrupole couplings", "method": {"name": "r²SCAN", "program": "our DFT code", "known_error": "These runs use our DFT code's usual PAW data, as the ground state did."}, "notes": ["The gradients are for atoms at rest. Vzz is the tensor's principal value of largest size. A coupling is the size of eQVzz/h, for the isotope's tabulated quadrupole moment Q (Stone, IAEA, INDC(NDS)-0833, 2021). A site's number counts its element's sites in the structure's order.", "Spin–orbit coupling is left out, which can move the gradients at and beside Pt. In our tests it moved some heavy elements' by next to nothing, and Bi's in Bi₂Se₃ by over half.", "The gradients are those of the magnetic state, whose order, uneven filling of the orbitals or slight distortion can give a site a gradient or an asymmetry that the structure's symmetry forbids. Where it makes a site's atoms differ, the largest is given. An NQR line leaves out the hyperfine field of that order, which would split it.", "The remaining notes are on the crystal's structure and ground state.", "r²SCAN can give a metal moments that are too large, or that the real one lacks, and can choose the wrong order."], "caution": "Some of these results are doubtful; see the notes after them.", "structure": {"cell": {"a": 13.884, "b": 3.949, "c": 6.032, "beta": 103.44}, "sites": [["Ni", "4i", 0.2779, 0, 0.3551], ["Pt", "4i", 0.0959, 0, 0.4625], ["Pt", "4i", 0.1772, 0, 0.9283], ["Pt", "4i", 0.3456, 0, 0.78], ["Pt", "4i", 0.4595, 0, 0.2545], ["Ge", "2a", 0, 0, 0]], "relaxed_in": "r²SCAN", "starting_structure": "a calculated one from the Alexandria database"}, "values": {"sites": {"Ni": {"Vzz_1e21_V_per_m2": 3.09, "asymmetry": 0.86, "isotope": "61Ni", "quadrupole_coupling_size_MHz": 12.1, "highest_NQR_line_MHz": 6.75}, "Pt1": {"Vzz_1e21_V_per_m2": 4.13, "asymmetry": 0.34, "Vzz_axis": "along its bonds to Ge and Pt"}, "Pt2": {"Vzz_1e21_V_per_m2": 4.31, "asymmetry": 0.01, "Vzz_axis": "towards a neighbouring Pt"}, "Pt3": {"Vzz_1e21_V_per_m2": -8.77, "asymmetry": 0.69, "Vzz_axis": "at 53° to its shortest bond (to Ni)"}, "Pt4": {"Vzz_1e21_V_per_m2": -8.95, "asymmetry": 0.86, "Vzz_axis": "at 86° to its shortest bond (to Ge)"}, "Ge": {"Vzz_1e21_V_per_m2": -6.24, "asymmetry": 0.93, "isotope": "73Ge", "quadrupole_coupling_size_MHz": 29.6, "highest_NQR_line_MHz": 4.57}}}, "ground_state": {"method": "r²SCAN", "program": "our DFT code", "energy_above_hull_meV_per_atom": 83, "magnetic_order": "ferromagnetic"}, "notes_on_the_results": {"notes": ["By Löwdin's projections in our DFT code, Pt2's d orbitals hold 9.00 electrons, and dxy + dx²−y² − (dxz + dyz)/2 − dz² is +0.03, with z along the axis of Vzz; Pt3's d orbitals hold 9.00 electrons, and dxy + dx²−y² − (dxz + dyz)/2 − dz² is +0.05, with z along the axis of Vzz; Pt4's d orbitals hold 9.03 electrons, and dxy + dx²−y² − (dxz + dyz)/2 − dz² is −0.03, with z along the axis of Vzz. These counts move charge from anions to cations, so they compare only between sites with like neighbours, and to about 0.03 electron. A positive imbalance makes Vzz more positive, but uneven p orbitals, which aren't counted, often outweigh it.", "The gradient at Pt1, Pt2, Pt3 and Pt4 is what is left of large parts that cancel.", "The gradient at Ni is less sure than the known error says. In our repeats of gradients over 0.3 × 10²¹ V/m² that passed our other checks, our DFT code's and VASP's sizes differed by over a quarter at 17 of 48 sites of Ni, against 4% of the sites of most other elements.", "At Ni and Ge, a coarser mesh of k-points may change the gradient by up to a quarter, or by 0.04 × 10²¹ V/m² where it is small.", "We haven't compared a gradient at Pt1, Pt2, Pt3 and Pt4 with measurement, so the known error doesn't cover it.", "Where the asymmetry is near 1, Vzz's sign and axis say little."]}, "run_times": {"this_property": ["Our DFT code, r²SCAN single point with electric field gradients (11 atoms, 1,280 k-points, spin-polarised): 4.6 min on 16 vCPUs (Intel Xeon).", "Our DFT code, r²SCAN single point with electric field gradients on a coarser k-mesh as a check (11 atoms, 600 k-points, spin-polarised): 5.0 min on 16 vCPUs (Intel Xeon).", "Our DFT code, r²SCAN single point (11 atoms, 640 k-points, spin-polarised): 2.9 min on 16 vCPUs (Intel Xeon).", "Together these used 3.4 vCPU-hours."]}}